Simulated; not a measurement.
{"material": "amorphous Zr₁O₁.₇₁N₀.₁₉ on SiGe₃", "family": "amorphous insulators on silicon, germanium and other cubic channels", "design": {"channel": "SiGe3", "host": "Zr", "guest": null, "share": 0.1, "nitrogen": 0.1}, "what": "one periodic stack of amorphous Zr₁O₁.₇₁N₀.₁₉ and SiGe₃(001), with two interfaces", "formula": "Zr42Ge64N10O85Si24", "method": "A stack is periodic, with two abrupt interfaces on SiGe₃(001), and has no native oxide, interlayer, hydrogen or fixed charge. The insulator has just enough extra anions to take the electrons of the faces' cut bonds. The channel is an unstrained, ordered cell of eight atoms, and not a random alloy. The insulator was melted and quenched between the faces by the learned potential PET-MAD, with every mass set to 25 u, under restraints that keep the channel whole, its back bonds free of anions, the anions apart and the film unpolarised. Then r²SCAN relaxed it for up to about eight steps at one k-point, with the channel's inner planes held, and lined up the two sides by the potentials at their atoms. The insulator's edges are medians over 6 cells of the glass alone, which PET-MAD quenched and r²SCAN relaxed. They are from PBE0 with 1/ε∞ of exact exchange, in one snapshot of PET-MAD's zero-point and 300 K vibrations. The channel's edges are HSE06's at r²SCAN's lattice, with the valence edge raised as spin–orbit coupling raises r²SCAN's. The code is our DFT code, but for the channel's lattice and spin–orbit shift and the glass's ε∞, which are VASP's.", "check_against_measurements": {"summary": "This method failed its check, against internal photoemission from one group on 12 channels and photoemission from seven groups on silicon. Between channels, a change in the insulator's conduction edge over the channel's valence edge was 0.68 eV off (root mean square), where 0.5 was allowed and predicting no change gives 0.70. A change of insulator was 0.69 eV off for electrons, against 0.64, and 0.87 for holes, against 0.92. Without silica, both were about twice as far off as predicting no change. Against internal photoemission, the conduction edges of insulators other than silica lay 0.5 eV too low on silicon, on average, and 0.5 eV too high on germanium. Barriers for holes were 0.7 eV too high on average, and Al₂O₃'s and HfO₂'s on silicon 0.9 to 2.3 eV too high. Nine of the alloy channels weren't compared, SiGe among them. The channel's gap, which the barrier for electrons subtracts, is unchecked, as are the density, the permittivity and the bonds.", "properties": {}}, "caveats": ["The potential feels no long-range field, and it sets where the ions near the interface end up, and so the interface's dipole. Melting eight pairs again in r²SCAN moved their mean barriers by up to 0.7 eV, and the standard errors leave that out.", "A stack has a gap if r²SCAN gives it over 0.3 eV at its one k-point. The others are averaged in, and the mean is unsound if they are the majority.", "By our own rule, a cell is partly crystallised if its cations' strongest Bragg peak is over half a perfect crystal's. Glassy ones have 0.15 to 0.4 of it, and some lie between.", "The hybrid's gaps of these glasses can miss those of real films by about 2 eV either way. Silica's is 9.9 eV against a measured 8.9 (Afanas'ev and Stesmans, 2000)."], "this_stack": {"electron_barrier_ev": 1.423, "hole_barrier_ev": 2.497, "r2scan_gap_at_one_k_point_ev": 0.319}, "mean_of_all_stacks": {"electron_barrier_ev": 1.486, "hole_barrier_ev": 2.434, "percent_with_a_gap": 100.0}, "partly_crystallised": false, "strongest_bragg_peak_of_the_cations": 0.222, "mean_atom_of_the_channel_faces": {"bonds_to_insulator_anions": 1.938, "bonds_to_insulator_cations": 0.0, "bonds_along_the_face": 0.0, "share_with_under_four_bonds": 0.062}, "largest_force_left_ev_angstrom": 0.231, "quench_ps": 13.8, "structure_from_learned_potential": {"lattice_angstrom": [[11.229, 0.0, 0.0], [0.0, 11.229, 0.0], [0.0, 0.0, 31.034]], "sites_fractional": [["Ge", 0.0227, 0.015, 0.4567], ["Ge", 0.2216, 0.2485, 0.449], ["Ge", 0.0222, 0.5106, 0.4504], ["Ge", 0.2211, 0.7262, 0.4555], ["Ge", 0.5283, 0.0305, 0.4581], ["Ge", 0.7457, 0.2499, 0.4529], ["Ge", 0.5356, 0.5263, 0.4531], ["Ge", 0.7357, 0.7511, 0.443], ["Ge", 0.3738, 0.1269, 0.4117], ["Ge", 0.3742, 0.625, 0.4109], ["Ge", 0.8794, 0.1224, 0.4092], ["Ge", 0.8767, 0.6231, 0.406], ["Si", 0.1211, 0.3789, 0.4001], ["Si", 0.1297, 0.8753, 0.408], ["Si", 0.6356, 0.385, 0.406], ["Si", 0.6198, 0.891, 0.4045], ["Si", 0.2531, 0.9997, 0.3644], ["Si", 0.2543, 0.5023, 0.3623], ["Si", 0.752, 0.0043, 0.3625], ["Si", 0.7536, 0.5018, 0.3609], ["Ge", 0.9967, 0.2489, 0.3609], ["Ge", 0.0034, 0.7543, 0.3629], ["Ge", 0.5022, 0.2543, 0.3649], ["Ge", 0.4974, 0.753, 0.3637], ["Ge", 0.1264, 0.1236, 0.3166], ["Ge", 0.3736, 0.3764, 0.3166], ["Ge", 0.1264, 0.6236, 0.3166], ["Ge", 0.3736, 0.8764, 0.3166], ["Ge", 0.6264, 0.1236, 0.3166], ["Ge", 0.8736, 0.3764, 0.3166], ["Ge", 0.6264, 0.6236, 0.3166], ["Ge", 0.8736, 0.8764, 0.3166], ["Ge", 0.0014, 0.9986, 0.2704], ["Ge", 0.2486, 0.2514, 0.2704], ["Ge", 0.0014, 0.4986, 0.2704], ["Ge", 0.2486, 0.7514, 0.2704], ["Ge", 0.5014, 0.9986, 0.2704], ["Ge", 0.7486, 0.2514, 0.2704], ["Ge", 0.5014, 0.4986, 0.2704], ["Ge", 0.7486, 0.7514, 0.2704], ["Ge", 0.3736, 0.1236, 0.2251], ["Ge", 0.3736, 0.6236, 0.2251], ["Ge", 0.8736, 0.1236, 0.2251], ["Ge", 0.8736, 0.6236, 0.2251], ["Si", 0.1264, 0.3764, 0.2251], ["Si", 0.1264, 0.8764, 0.2251], ["Si", 0.6264, 0.3764, 0.2251], ["Si", 0.6264, 0.8764, 0.2251], ["Si", 0.2486, 0.9986, 0.1809], ["Si", 0.2486, 0.4986, 0.1809], ["Si", 0.7486, 0.9986, 0.1809], ["Si", 0.7486, 0.4986, 0.1809], ["Ge", 0.0014, 0.2514, 0.1809], ["Ge", 0.0014, 0.7514, 0.1809], ["Ge", 0.5014, 0.2514, 0.1809], ["Ge", 0.5014, 0.7514, 0.1809], ["Ge", 0.1264, 0.1236, 0.1357], ["Ge", 0.3736, 0.3764, 0.1357], ["Ge", 0.1264, 0.6236, 0.1357], ["Ge", 0.3736, 0.8764, 0.1357], ["Ge", 0.6264, 0.1236, 0.1357], ["Ge", 0.8736, 0.3764, 0.1357], ["Ge", 0.6264, 0.6236, 0.1357], ["Ge", 0.8736, 0.8764, 0.1357], ["Ge", 0.006, 0.9937, 0.0897], ["Ge", 0.2501, 0.2537, 0.0886], ["Ge", 0.0006, 0.5007, 0.0831], ["Ge", 0.2495, 0.7458, 0.0883], ["Ge", 0.5141, 0.9945, 0.0878], ["Ge", 0.7486, 0.2536, 0.0872], ["Ge", 0.5053, 0.5004, 0.0888], ["Ge", 0.7534, 0.7455, 0.0828], ["Ge", 0.3813, 0.122, 0.0479], ["Ge", 0.378, 0.6202, 0.0425], ["Ge", 0.8906, 0.1298, 0.0454], ["Ge", 0.8743, 0.6187, 0.0291], ["Si", 0.1414, 0.3838, 0.0386], ["Si", 0.1316, 0.8741, 0.0432], ["Si", 0.6229, 0.3787, 0.0411], ["Si", 0.6438, 0.8849, 0.0363], ["Si", 0.2673, 0.9952, 0.0039], ["Si", 0.2867, 0.4823, 0.9911], ["Si", 0.801, 0.0032, 0.9941], ["Si", 0.7406, 0.47, 0.9847], ["Ge", 0.0591, 0.2089, 0.9998], ["Ge", 0.9932, 0.7904, 0.9877], ["Ge", 0.4681, 0.2712, 0.9998], ["Ge", 0.4682, 0.7856, 0.0002], ["Zr", 0.0827, 0.4002, 0.6322], ["Zr", 0.4542, 0.3962, 0.7288], ["Zr", 0.3279, 0.7328, 0.8049], ["O", 0.6561, 0.86, 0.585], ["Zr", 0.6761, 0.4643, 0.6669], ["O", 0.389, 0.9369, 0.7231], ["O", 0.7128, 0.3684, 0.6031], ["O", 0.6554, 0.0868, 0.8774], ["O", 0.339, 0.1454, 0.6911], ["O", 0.5927, 0.3256, 0.8718], ["N", 0.0202, 0.2196, 0.9413], ["O", 0.1149, 0.7959, 0.5888], ["Zr", 0.9688, 0.2247, 0.815], ["Zr", 0.2608, 0.0325, 0.84], ["Zr", 0.8878, 0.9157, 0.7999], ["Zr", 0.2163, 0.2656, 0.9251], ["Zr", 0.1594, 0.2054, 0.716], ["O", 0.3138, 0.3066, 0.7597], ["O", 0.2038, 0.3538, 0.5872], ["O", 0.2682, 0.5709, 0.95], ["Zr", 0.1906, 0.4545, 0.7707], ["O", 0.6582, 0.5508, 0.9542], ["Zr", 0.5473, 0.9911, 0.8384], ["N", 0.4278, 0.1436, 0.8195], ["Zr", 0.6309, 0.6768, 0.9089], ["O", 0.7477, 0.0667, 0.95], ["O", 0.5476, 0.2326, 0.7394], ["O", 0.4419, 0.3843, 0.5826], ["Zr", 0.273, 0.6704, 0.6844], ["O", 0.2822, 0.5464, 0.8167], ["O", 0.002, 0.3172, 0.6837], ["O", 0.8415, 0.5506, 0.689], ["O", 0.4031, 0.8777, 0.5879], ["O", 0.7897, 0.3005, 0.5043], ["Zr", 0.2387, 0.5381, 0.8865], ["Zr", 0.7143, 0.1449, 0.7378], ["O", 0.614, 0.5867, 0.6265], ["O", 0.1224, 0.1358, 0.4681], ["O", 0.6275, 0.151, 0.4637], ["O", 0.8605, 0.2385, 0.8728], ["O", 0.8554, 0.5236, 0.8846], ["O", 0.6162, 0.6186, 0.8491], ["O", 0.9446, 0.7986, 0.6597], ["Zr", 0.5703, 0.4896, 0.5644], ["O", 0.3928, 0.897, 0.8205], ["O", 0.4886, 0.7166, 0.7745], ["O", 0.5532, 0.2227, 0.9555], ["O", 0.8561, 0.7238, 0.5815], ["O", 0.0303, 0.5327, 0.7586], ["Zr", 0.5319, 0.0132, 0.5769], ["O", 0.1208, 0.4166, 0.917], ["O", 0.203, 0.0287, 0.621], ["O", 0.8346, 0.2574, 0.771], ["O", 0.5993, 0.5149, 0.722], ["Zr", 0.514, 0.7485, 0.6243], ["Zr", 0.7968, 0.2127, 0.6302], ["O", 0.0104, 0.3955, 0.8402], ["N", 0.9224, 0.9355, 0.9692], ["O", 0.4951, 0.3693, 0.6658], ["O", 0.3033, 0.5156, 0.7221], ["O", 0.8029, 0.5181, 0.7828], ["N", 0.1845, 0.0958, 0.973], ["O", 0.7147, 0.7413, 0.7562], ["O", 0.2342, 0.0667, 0.771], ["O", 0.9782, 0.8248, 0.7478], ["Zr", 0.1509, 0.9087, 0.7447], ["O", 0.1184, 0.5776, 0.6546], ["N", 0.3586, 0.8966, 0.9773], ["O", 0.3409, 0.6807, 0.6229], ["O", 0.8046, 0.0016, 0.7524], ["O", 0.748, 0.5386, 0.5419], ["Zr", 0.1743, 0.4606, 0.5314], ["Zr", 0.9415, 0.3736, 0.9048], ["O", 0.1682, 0.8644, 0.8144], ["O", 0.5405, 0.6713, 0.5575], ["O", 0.0554, 0.7604, 0.9356], ["Zr", 0.2775, 0.7606, 0.5629], ["O", 0.0017, 0.0539, 0.8031], ["O", 0.5225, 0.4589, 0.5029], ["O", 0.4858, 0.7252, 0.9458], ["N", 0.071, 0.302, 0.7643], ["O", 0.9329, 0.7484, 0.8305], ["N", 0.3417, 0.348, 0.9724], ["Zr", 0.6826, 0.2303, 0.9144], ["O", 0.7859, 0.8105, 0.4922], ["O", 0.6847, 0.0986, 0.5961], ["O", 0.9969, 0.4273, 0.5005], ["O", 0.9469, 0.9469, 0.8774], ["O", 0.4197, 0.1252, 0.6079], ["O", 0.3951, 0.0251, 0.8879], ["O", 0.2752, 0.8065, 0.5004], ["Zr", 0.3627, 0.2896, 0.626], ["O", 0.5587, 0.8576, 0.8865], ["O", 0.2757, 0.5906, 0.5478], ["Zr", 0.6298, 0.5902, 0.7865], ["Zr", 0.5561, 0.8388, 0.7238], ["O", 0.5757, 0.0067, 0.7654], ["Zr", 0.0023, 0.6806, 0.6121], ["O", 0.7328, 0.9194, 0.8335], ["Zr", 0.7715, 0.9384, 0.8985], ["O", 0.187, 0.9328, 0.8958], ["O", 0.5104, 0.9982, 0.5132], ["Zr", 0.9161, 0.3962, 0.7344], ["N", 0.0825, 0.0445, 0.7032], ["Zr", 0.0608, 0.9619, 0.6463], ["Zr", 0.7402, 0.9416, 0.6387], ["O", 0.6314, 0.6502, 0.468], ["Zr", 0.3526, 0.9879, 0.6573], ["O", 0.5112, 0.4403, 0.792], ["Zr", 0.4526, 0.3191, 0.8364], ["O", 0.7118, 0.8004, 0.6798], ["O", 0.7223, 0.0913, 0.6774], ["O", 0.0914, 0.6117, 0.8613], ["O", 0.4577, 0.7189, 0.689], ["O", 0.7692, 0.7755, 0.9198], ["Zr", 0.7176, 0.7236, 0.543], ["O", 0.2539, 0.3454, 0.4917], ["O", 0.7966, 0.3631, 0.953], ["O", 0.8983, 0.0385, 0.6268], ["N", 0.1337, 0.6019, 0.4758], ["O", 0.2034, 0.8464, 0.6777], ["O", 0.766, 0.311, 0.6892], ["Zr", 0.0502, 0.0371, 0.9263], ["Zr", 0.9279, 0.5639, 0.8294], ["Zr", 0.4165, 0.1048, 0.7533], ["O", 0.9367, 0.2968, 0.598], ["O", 0.2226, 0.3286, 0.6683], ["O", 0.0146, 0.5128, 0.5795], ["Zr", 0.3807, 0.8598, 0.9114], ["N", 0.5376, 0.9287, 0.6531], ["O", 0.3163, 0.3669, 0.8766], ["O", 0.1567, 0.1579, 0.8732], ["Zr", 0.8533, 0.7233, 0.7133], ["Zr", 0.0771, 0.7904, 0.8726], ["O", 0.2968, 0.7202, 0.8751], ["O", 0.2385, 0.7369, 0.7483], ["Zr", 0.8654, 0.4034, 0.5488]]}, "structure_after_r2scan": {"lattice_angstrom": [[11.229, 0.0, 0.0], [0.0, 11.229, 0.0], [0.0, 0.0, 31.034]], "sites_fractional": [["Ge", 0.0258, 0.0167, 0.4731], ["Ge", 0.2222, 0.2486, 0.451], ["Ge", 0.0173, 0.5073, 0.4525], ["Ge", 0.2085, 0.7291, 0.4579], ["Ge", 0.5253, 0.0295, 0.4581], ["Ge", 0.7439, 0.242, 0.4536], ["Ge", 0.5338, 0.523, 0.4546], ["Ge", 0.7339, 0.7467, 0.4469], ["Ge", 0.3715, 0.1267, 0.412], ["Ge", 0.3702, 0.6265, 0.4122], ["Ge", 0.8885, 0.1114, 0.4115], ["Ge", 0.8735, 0.6221, 0.4075], ["Si", 0.1182, 0.3758, 0.4022], ["Si", 0.117, 0.8844, 0.41], ["Si", 0.6336, 0.3811, 0.4063], ["Si", 0.6216, 0.8877, 0.4067], ["Si", 0.2493, 0.9973, 0.3652], ["Si", 0.2511, 0.5008, 0.3637], ["Si", 0.7527, 0.0043, 0.3639], ["Si", 0.7519, 0.4999, 0.3617], ["Ge", 0.9942, 0.2459, 0.3621], ["Ge", 0.0037, 0.7538, 0.364], ["Ge", 0.5007, 0.2523, 0.365], ["Ge", 0.4971, 0.7524, 0.3646], ["Ge", 0.1264, 0.1236, 0.3166], ["Ge", 0.3736, 0.3764, 0.3166], ["Ge", 0.1264, 0.6236, 0.3166], ["Ge", 0.3736, 0.8764, 0.3166], ["Ge", 0.6264, 0.1236, 0.3166], ["Ge", 0.8736, 0.3764, 0.3166], ["Ge", 0.6264, 0.6236, 0.3166], ["Ge", 0.8736, 0.8764, 0.3166], ["Ge", 0.0014, 0.9986, 0.2704], ["Ge", 0.2486, 0.2514, 0.2704], ["Ge", 0.0014, 0.4986, 0.2704], ["Ge", 0.2486, 0.7514, 0.2704], ["Ge", 0.5014, 0.9986, 0.2704], ["Ge", 0.7486, 0.2514, 0.2704], ["Ge", 0.5014, 0.4986, 0.2704], ["Ge", 0.7486, 0.7514, 0.2704], ["Ge", 0.3736, 0.1236, 0.2251], ["Ge", 0.3736, 0.6236, 0.2251], ["Ge", 0.8736, 0.1236, 0.2251], ["Ge", 0.8736, 0.6236, 0.2251], ["Si", 0.1264, 0.3764, 0.2251], ["Si", 0.1264, 0.8764, 0.2251], ["Si", 0.6264, 0.3764, 0.2251], ["Si", 0.6264, 0.8764, 0.2251], ["Si", 0.2486, 0.9986, 0.1809], ["Si", 0.2486, 0.4986, 0.1809], ["Si", 0.7486, 0.9986, 0.1809], ["Si", 0.7486, 0.4986, 0.1809], ["Ge", 0.0014, 0.2514, 0.1809], ["Ge", 0.0014, 0.7514, 0.1809], ["Ge", 0.5014, 0.2514, 0.1809], ["Ge", 0.5014, 0.7514, 0.1809], ["Ge", 0.1264, 0.1236, 0.1357], ["Ge", 0.3736, 0.3764, 0.1357], ["Ge", 0.1264, 0.6236, 0.1357], ["Ge", 0.3736, 0.8764, 0.1357], ["Ge", 0.6264, 0.1236, 0.1357], ["Ge", 0.8736, 0.3764, 0.1357], ["Ge", 0.6264, 0.6236, 0.1357], ["Ge", 0.8736, 0.8764, 0.1357], ["Ge", 0.0033, 0.9935, 0.0908], ["Ge", 0.2485, 0.253, 0.0898], ["Ge", 0.9971, 0.4996, 0.0842], ["Ge", 0.2496, 0.7444, 0.0894], ["Ge", 0.5127, 0.9938, 0.089], ["Ge", 0.7464, 0.2543, 0.089], ["Ge", 0.5027, 0.5021, 0.0897], ["Ge", 0.7506, 0.7428, 0.0837], ["Ge", 0.3744, 0.1157, 0.0497], ["Ge", 0.3733, 0.6176, 0.0424], ["Ge", 0.8805, 0.1263, 0.0473], ["Ge", 0.8654, 0.6111, 0.0296], ["Si", 0.1345, 0.38, 0.0402], ["Si", 0.1265, 0.8684, 0.0456], ["Si", 0.6153, 0.3737, 0.0436], ["Si", 0.6386, 0.8813, 0.0374], ["Si", 0.2581, 0.9891, 0.0063], ["Si", 0.2779, 0.4763, 0.993], ["Si", 0.7984, 0.9944, 0.9969], ["Si", 0.7244, 0.4606, 0.9863], ["Ge", 0.0468, 0.2033, 0.0032], ["Ge", 0.9885, 0.7803, 0.9924], ["Ge", 0.4613, 0.2653, 0.0041], ["Ge", 0.4629, 0.7832, 0.0014], ["Zr", 0.065, 0.3888, 0.633], ["Zr", 0.4398, 0.3887, 0.7309], ["Zr", 0.3028, 0.7206, 0.8062], ["O", 0.6267, 0.8544, 0.5833], ["Zr", 0.6624, 0.4498, 0.6655], ["O", 0.3743, 0.9286, 0.7228], ["O", 0.7, 0.3601, 0.6025], ["O", 0.6197, 0.059, 0.8847], ["O", 0.3203, 0.1359, 0.6922], ["O", 0.5686, 0.3076, 0.8741], ["N", 0.0072, 0.2134, 0.9446], ["O", 0.0824, 0.7846, 0.5957], ["Zr", 0.9162, 0.2201, 0.8108], ["Zr", 0.2364, 0.0207, 0.8404], ["Zr", 0.8914, 0.9288, 0.8108], ["Zr", 0.2027, 0.2621, 0.93], ["Zr", 0.1371, 0.1931, 0.7176], ["O", 0.2981, 0.2972, 0.7615], ["O", 0.1869, 0.3502, 0.5876], ["O", 0.2531, 0.5551, 0.9499], ["Zr", 0.1727, 0.4442, 0.7687], ["O", 0.637, 0.5417, 0.9575], ["Zr", 0.5273, 0.9691, 0.8375], ["N", 0.4074, 0.1286, 0.8208], ["Zr", 0.6267, 0.6611, 0.909], ["O", 0.7462, 0.0569, 0.9524], ["O", 0.5298, 0.2226, 0.741], ["O", 0.4276, 0.3769, 0.5843], ["Zr", 0.2548, 0.6604, 0.6862], ["O", 0.2502, 0.5332, 0.818], ["O", 0.9817, 0.3054, 0.6841], ["O", 0.825, 0.5399, 0.6841], ["O", 0.3828, 0.8729, 0.5892], ["O", 0.7825, 0.2989, 0.5048], ["Zr", 0.2095, 0.5255, 0.8865], ["Zr", 0.6992, 0.1532, 0.7367], ["O", 0.5848, 0.5705, 0.629], ["O", 0.1282, 0.1409, 0.475], ["O", 0.6305, 0.1422, 0.4684], ["O", 0.8298, 0.2203, 0.8766], ["O", 0.8406, 0.5241, 0.9012], ["O", 0.6746, 0.6006, 0.8467], ["O", 0.9482, 0.7753, 0.6725], ["Zr", 0.5602, 0.4764, 0.5653], ["O", 0.3648, 0.8893, 0.8156], ["O", 0.4635, 0.6835, 0.7853], ["O", 0.5432, 0.2071, 0.9606], ["O", 0.8202, 0.7457, 0.5969], ["O", 0.0327, 0.5294, 0.7453], ["Zr", 0.5138, 0.0039, 0.576], ["O", 0.0954, 0.4045, 0.914], ["O", 0.1866, 0.0126, 0.6207], ["O", 0.7945, 0.297, 0.7676], ["O", 0.5953, 0.4937, 0.7244], ["Zr", 0.4916, 0.7345, 0.6239], ["Zr", 0.7869, 0.1894, 0.6312], ["O", 0.9384, 0.3949, 0.8396], ["N", 0.9235, 0.9279, 0.9763], ["O", 0.4756, 0.3573, 0.6681], ["O", 0.2946, 0.5076, 0.7229], ["O", 0.8092, 0.5602, 0.7734], ["N", 0.1709, 0.0926, 0.9781], ["O", 0.6759, 0.7416, 0.7563], ["O", 0.2143, 0.0557, 0.7702], ["O", 0.9437, 0.8366, 0.7558], ["Zr", 0.1305, 0.9002, 0.7452], ["O", 0.108, 0.5652, 0.6554], ["N", 0.349, 0.8906, 0.9789], ["O", 0.3198, 0.6807, 0.6249], ["O", 0.811, 0.0751, 0.7796], ["O", 0.7429, 0.5381, 0.5476], ["Zr", 0.1703, 0.4568, 0.5315], ["Zr", 0.9155, 0.3597, 0.9069], ["O", 0.134, 0.8598, 0.8164], ["O", 0.5314, 0.6587, 0.5592], ["O", 0.0421, 0.7436, 0.9397], ["Zr", 0.2459, 0.7632, 0.5667], ["O", 0.0097, 0.0673, 0.8192], ["O", 0.518, 0.4502, 0.5036], ["O", 0.4817, 0.7219, 0.9472], ["N", 0.0461, 0.2955, 0.7666], ["O", 0.9077, 0.7511, 0.8393], ["N", 0.3346, 0.3411, 0.9773], ["Zr", 0.6619, 0.2114, 0.9157], ["O", 0.7843, 0.7995, 0.4974], ["O", 0.668, 0.0843, 0.6001], ["O", 0.993, 0.4287, 0.5046], ["O", 0.9287, 0.94, 0.8835], ["O", 0.4064, 0.1154, 0.6108], ["O", 0.3842, 0.9967, 0.8863], ["O", 0.2527, 0.8077, 0.5048], ["Zr", 0.3472, 0.2806, 0.6275], ["O", 0.5332, 0.8157, 0.8778], ["O", 0.2557, 0.5938, 0.5524], ["Zr", 0.6128, 0.5838, 0.785], ["Zr", 0.5413, 0.8398, 0.7188], ["O", 0.5642, 0.9959, 0.765], ["Zr", 0.9708, 0.6668, 0.6212], ["O", 0.7235, 0.9157, 0.8363], ["Zr", 0.7512, 0.9305, 0.9005], ["O", 0.1708, 0.9196, 0.8995], ["O", 0.495, 0.9962, 0.5128], ["Zr", 0.9054, 0.4061, 0.7324], ["N", 0.062, 0.0326, 0.7039], ["Zr", 0.0467, 0.9416, 0.646], ["Zr", 0.7306, 0.9162, 0.6357], ["O", 0.6273, 0.646, 0.4714], ["Zr", 0.3358, 0.9796, 0.6579], ["O", 0.4946, 0.4309, 0.7953], ["Zr", 0.4297, 0.306, 0.8374], ["O", 0.7106, 0.793, 0.6825], ["O", 0.7307, 0.0598, 0.6834], ["O", 0.057, 0.5983, 0.8629], ["O", 0.4443, 0.7053, 0.6914], ["O", 0.7427, 0.7732, 0.9278], ["Zr", 0.7059, 0.7167, 0.5466], ["O", 0.2584, 0.35, 0.4928], ["O", 0.7754, 0.3488, 0.9561], ["O", 0.8865, 0.0156, 0.6254], ["N", 0.1273, 0.6013, 0.4776], ["O", 0.1924, 0.8403, 0.6801], ["O", 0.7394, 0.2878, 0.6855], ["Zr", 0.0408, 0.032, 0.9296], ["Zr", 0.874, 0.5714, 0.8408], ["Zr", 0.3997, 0.093, 0.7543], ["O", 0.9218, 0.2794, 0.5987], ["O", 0.2034, 0.3153, 0.6693], ["O", 0.9804, 0.5058, 0.5868], ["Zr", 0.3631, 0.841, 0.9129], ["N", 0.5247, 0.912, 0.655], ["O", 0.3024, 0.3617, 0.8802], ["O", 0.1705, 0.1431, 0.8842], ["Zr", 0.8335, 0.7081, 0.7235], ["Zr", 0.0605, 0.7767, 0.8772], ["O", 0.2654, 0.7099, 0.8758], ["O", 0.2154, 0.7282, 0.7497], ["Zr", 0.8535, 0.3948, 0.5519]]}, "definitions": "The barrier for holes is the channel's valence edge less the insulator's, and that for electrons is the insulator's conduction edge less the channel's. By our own rule, the glass's valence edge passes over one filled level for every 20 anions, which in oxides usually puts it 0.2 to 0.7 eV under the highest, and with nitrogen can put it further. Its conduction edge passes over up to as many empty levels that are spread over fewer than ten atoms.", "run_times": ["r²SCAN and HSE06 on the channel's crystal in our DFT code (8 atoms): 227 s on 16 vCPUs (AMD EPYC).", "melt, quench and vibrations of the glass with PET-MAD, 6 runs (99 atoms): 1,173 to 2,043 s each on 4 vCPUs (AMD EPYC, Intel Xeon).", "r²SCAN relaxation of the glass in our DFT code, 6 runs (99 atoms): 108 to 392 s each on 16 vCPUs (AMD EPYC).", "levels of the glass in our DFT code, once with HSE06 and twice with dielectric-dependent PBE0, 6 runs (99 atoms): 217 to 528 s each on 16 vCPUs (AMD EPYC, Intel Xeon).", "melt and quench of the insulator on the channel with PET-MAD, 10 runs (225 atoms): 585 to 3,110 s each on 16 vCPUs (AMD EPYC, Intel Xeon).", "r²SCAN relaxation of the stack in our DFT code, 10 runs (225 atoms): 145 to 624 s each on 16 vCPUs (AMD EPYC, Intel Xeon)."]}